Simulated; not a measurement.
{"formula": "TcC3O3Cl", "space_group": "I-43m", "property": "relaxed structure and formation energy", "method": {"name": "r²SCAN+rVV10", "program": "dft", "known_error": "On crystals of molecules or chains in our tests, it missed measured formation enthalpies by 0.07 eV per atom and volumes by 3% on average. Its competing phases and elements may have used any of our builds. Put on one zero, their energies agreed within 0.13 meV per atom in nine of ten, but about one magnetic run in fifty ended in another state."}, "notes": ["A learned potential took the relaxation's first steps, and DFT finished it. No distortion of lower symmetry was looked for, except any that an order of spins or orbitals brings, so the crystal may be unstable against one.", "The hull is built from a list of measured and predicted phases of these elements, in the same method. Most of those were relaxed by a learned potential and then loosely by DFT, which in a few left the potential's cell as it was.", "In our tests the cohesive energies of 22 transition metals missed by 0.4 eV per atom on average, and a compound carries its elements' errors in proportion.", "The density takes Tc's mass number as 98.", "The cohesive energy is relative to free atoms, and not to free molecules.", "The formation energy is relative to hcp Tc, graphite, O₂ molecules and Cl₂ molecules.", "Our list of phases has no other structure of this formula, so none was compared.", "Technetium has no stable isotope, so this crystal is radioactive.", "In a crystal of molecules, the gap in r²SCAN+rVV10 was typically 35 to 45% narrower than by G₀W₀ in our tests."], "values": {"formation_energy_eV_per_atom": -0.904, "energy_above_hull_meV_per_atom": 131, "cohesive_energy_eV_per_atom": 5.86, "band_gap_eV": 3.33, "gap_is_direct": true, "least_direct_gap_eV": 3.33, "density_g_per_cm3": 2.79, "volume_Å3_per_atom": 16.16, "magnetic_order": "none", "dimensions_of_bonding": 0, "is_polar": false, "nearest_neighbours_Å": {"C–O": 1.15, "Tc–C": 1.89, "Tc–Cl": 2.57}, "neighbours": {"Tc": "3 C at 1.89 Å and 3 Cl at 2.57 Å [TcC₃Cl₃ octahedron, uneven bonds, angles 82 to 94°]", "C": "1 O at 1.15 Å and 1 Tc at 1.89 Å (O–C–Tc 179°)", "O": "1 C at 1.15 Å", "Cl": "3 Tc at 2.57 Å"}, "shortest_distances_of_other_pairs_Å": {"Tc–Tc": 3.86}, "lowest_mixture_of_other_formulas": [{"formula": "CO2", "space_group": "Pa-3", "share_of_atoms": 0.281, "formation_energy_eV_per_atom": -1.384, "structure_is_from": "the Materials Project"}, {"formula": "TcO2", "space_group": "Pbcn", "share_of_atoms": 0.281, "formation_energy_eV_per_atom": -1.719, "structure_is_by_analogy": true}, {"formula": "C", "share_of_atoms": 0.281}, {"formula": "TcCl4", "space_group": "Pbca", "share_of_atoms": 0.156, "formation_energy_eV_per_atom": -1.039, "structure_is_from": "the Materials Project"}], "energy_above_that_mixture_meV_per_atom": 131}, "structure": {"cell": {"a": 10.113}, "sites": [["Tc", "8c", 0.1349, 0.1349, 0.1349], ["C", "24g", 0.1368, 0.1368, 0.3216], ["O", "24g", 0.1387, 0.1387, 0.435], ["Cl", "8c", 0.382, 0.382, 0.382]], "relaxed_in": "r²SCAN+rVV10", "before_relaxation": {"source": "a calculated one from the Materials Cloud three-dimensional crystals database, as copied in the data set Massive Atomic Diversity", "space_group": "I-43m", "cell": {"a": 10.585}, "sites": [["Tc", "8c", 0.1279, 0.1279, 0.1279], ["C", "24g", 0.1318, 0.1318, 0.3052], ["O", "24g", 0.1366, 0.1366, 0.4144], ["Cl", "8c", 0.389, 0.389, 0.389]]}}, "notes_on_the_results": {"notes": ["Through its 3 Cl, Tc shares edges with 3 Tc. That count leaves out C and O.", "The strongest bonds, judged by their lengths, form separate Tc₄C₁₂O₁₂Cl₄ groups, and the shortest contact between those is C–O at 3.08 Å.", "No moments survive from a start with parallel spins.", "The band gap is direct, at H."]}, "run_times": {"relaxation_and_ground_state": ["The learned potential PET-MAD, first guess at the structure, which DFT may not use (32 atoms): 16 s on 4 vCPUs (AMD EPYC).", "r²SCAN+rVV10 single point (32 atoms, 3×3×3 k-mesh, spin-polarised): 29 s on 4 vCPUs (Intel Xeon).", "r²SCAN+rVV10 relaxation, 2 runs (32 atoms): 10 s (5×5×5 k-mesh, 2 steps) and 15 s (3×3×3 k-mesh, 8 steps) on 16 vCPUs (AMD EPYC).", "r²SCAN+rVV10 single point with band energies, 2 runs (32 atoms, 3×3×3 k-mesh): 9 s (bands at 22 k-points) and 9 s (bands at 11 k-points) on 16 vCPUs (AMD EPYC).", "Together these used 14 vCPU-minutes."]}}